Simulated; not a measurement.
{"formula": "AgPdIrF6", "space_group": "P4_2nm", "property": "refractive index and optical absorption", "method": {"name": "r²SCAN by independent particles, moved to HSE06's gap, without excitons, local fields, phonons or spin–orbit coupling", "program": "dft", "known_error": "We have no test on magnets, and in our tests on 54 other crystals with direct gaps over 1.2 eV, it missed the refractive index measured below the gap by 3% on average."}, "notes": ["Spin–orbit coupling, which is left out, may change the gap and this spectrum.", "The onsets share the error of HSE06's gap. In our one test on a magnet of a 4d or 5d metal HSE06's gap was about 2 eV wider than the measured one, and in 44 magnetic insulators of 3d metals it missed by 0.7 eV on average.", "The remaining notes are on the crystal's structure and ground state.", "The ground state's band edges weren't searched for again with spin–orbit coupling, so its gap with that may be too wide. The ground state's two gaps alone don't show whether spin–orbit coupling has inverted the bands.", "With spin–orbit coupling a gap in r²SCAN is usually too narrow, unless the bands are inverted, so it needn't be nearer the real one than the gap without.", "r²SCAN can choose the wrong magnetic order, or give one to a crystal that really has none."], "caution": "Some of these results are doubtful; see the notes after them.", "structure": {"cell": {"a": 5.001, "c": 10.388}, "sites": [["Ag", "2a", 0, 0, 0], ["Pd", "2a", 0, 0, 0.3293], ["Ir", "2a", 0, 0, 0.6661], ["F", "4c", 0.1745, 0.1745, 0.5137], ["F", "4c", 0.1878, 0.1878, 0.8119], ["F", "4c", 0.2166, 0.2166, 0.171]], "relaxed_in": "r²SCAN", "starting_structure": "a calculated one from the Alexandria database"}, "values": {"refractive_index_at_long_wavelengths": 2.25, "electronic_permittivity": 5.05, "refractive_index_at_589_nm": 1.35, "refractive_index_at_589_nm_by_polarisation": {"across c": 1.17, "along c": 1.74}, "birefringence_at_long_wavelengths": 0.013, "birefringence_at_589_nm": 0.645, "abbe_number": null, "onset_of_direct_absorption_at_1_per_μm_eV": 1.61, "onset_above_band_gap_eV": 0.04, "onset_of_direct_absorption_at_10_per_μm_eV": 1.66, "direct_absorption_at_589_nm_per_μm": 35, "efficiency_of_an_ideal_solar_cell_0.5_μm_thick_by_direct_absorption_percent": 29.3}, "ground_state": {"method": "r²SCAN", "program": "dft", "energy_above_hull_meV_per_atom": 58, "magnetic_order": "antiferromagnetic"}, "notes_on_the_results": {"notes": ["Every transition is moved up by 1.12 eV, which makes the least direct gap 1.61 eV, as in HSE06. The band gap in HSE06 is 1.57 eV, and without phonons nothing is absorbed between the two.", "The transition across r²SCAN's least direct gap is forbidden or nearly so: its Kane energy 2|p|²/m is under 0.01 eV. No transition at that point up to 3.0 eV higher has a mean Kane energy of 1 eV. But absorption is strong just above that gap, so the transition across the least direct gap doesn't describe the edge.", "Up to 9 eV, the mean ε₂, smoothed by 0.1 eV, has peaks of 9.3 at 1.8 eV, 1.6 at 4.2 eV, 2.1 at 6.2 eV and 1.2 at 7.1 eV.", "Light of 589 nm lies above the direct gap, so the index there is the real part of a complex one, which we haven't tested and which can change fast with the wavelength. The mean index doesn't rise from 656 nm to 486, where it is 2.84 and 1.20, so it has no Abbe number.", "Sunlight (AM1.5G) offers 26.7 mA/cm² above the band gap of 1.57 eV, of which a film 500 nm thick on a mirror, with no reflection at its front, absorbs 25.2. With only the radiative loss of a perfect absorber with that gap, a film's efficiency would be 29.3%. That is as uncertain as the absorption near the edge.", "The shift exceeds the gap that it corrects, so the strength of the absorption near the edge is uncertain. Where that absorption is strong, the index is uncertain too, even at long wavelengths. In a magnet one shift for all transitions is crude, and those within an ion's own shell, which colour many such crystals, are missing. If p, d or f levels of Ir form a band edge, spin–orbit coupling mixes them, which can brighten a weak or forbidden transition, though not one that parity forbids.", "The order of its spins splits polarisations that the given structure makes alike, so the spread of the onsets is unsure, and the birefringence may owe something to that order.", "The remaining notes are on the crystal's structure and ground state.", "Without a U, the gap in r²SCAN of a compound with moments on an open d shell can be several times too narrow."]}, "run_times": {"this_property": ["HSE06 single point with band energies (36 atoms, 12 k-points, bands at 8 k-points, spin-polarised): 1.9 min on 32 vCPUs (AMD EPYC).", "r²SCAN single point with independent-particle optics (36 atoms, 72 k-points, 342 bands, k·p interpolation between the k-points, spin-polarised): 4.3 min on 16 vCPUs (AMD EPYC).", "r²SCAN single point with independent-particle optics (36 atoms, 72 k-points, 1 k-point for the optics, 82 empty bands, spin-polarised): 3.5 min on 16 vCPUs (AMD EPYC).", "Together these used 3.1 vCPU-hours."]}}